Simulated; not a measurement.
{"formula": "Ag8AlSn2", "space_group": "P-1", "property": "Mössbauer parameters", "of": {"nucleus": "119Sn"}, "method": {"name": "r²SCAN", "program": "dft", "known_error": "In our tests its isomer shifts missed 27 measured ones by 0.12 mm/s on average, and its splittings were typically a quarter off, and too large for tin(II)."}, "notes": ["The parameters are for atoms at rest. Velocities are for the γ ray of 23.87 keV. The splitting has the sign of eQVzz, for the excited level's tabulated quadrupole moment Q of −132 mb (Stone, IAEA, INDC(NDS)-0833, 2021).", "The isomer shift is against CaSnO₃ or SnO₂, from the density at the nucleus by a straight line that is fitted to the measured shifts of 27 sites. How well it ranks similar crystals hasn't been tested.", "Spin–orbit coupling is left out, which can move the gradients at and beside Sn. In our tests it moved some heavy elements' by next to nothing, and Bi's in Bi₂Se₃ by over half.", "The remaining notes are on the crystal's structure and ground state.", "r²SCAN puts grey tin, the reference for Sn, about 0.1 eV per atom too far below white tin, the metal (against the real difference in Mehl et al., arXiv:2010.07168). So a metal's formation energy can be about 0.1 eV too high for each Sn atom, as our fit to measured intermetallics also finds, with a wide scatter. That changes its energy above the hull only where elemental Sn is a competing phase."], "caution": "Some of these results are doubtful; see the notes after them.", "structure": {"cell": {"a": 5.102, "b": 5.13, "c": 7.854, "alpha": 90.16, "beta": 97.53, "gamma": 99.19}, "sites": [["Ag", "2i", 0.086, 0.1751, 0.3517], ["Ag", "2i", 0.2634, 0.5464, 0.0891], ["Ag", "2i", 0.3666, 0.7327, 0.4582], ["Ag", "2i", 0.4727, 0.9103, 0.8259], ["Al", "1a", 0, 0, 0], ["Sn", "2i", 0.192, 0.3627, 0.7232]], "relaxed_in": "r²SCAN", "starting_structure": "a calculated one from the Alexandria database"}, "values": {"sites": {"Sn": {"isomer_shift_mm_per_s": 2.14, "quadrupole_splitting_mm_per_s": -0.1}}}, "ground_state": {"method": "r²SCAN", "program": "dft", "energy_above_hull_meV_per_atom": 68, "magnetic_order": "none"}, "notes_on_the_results": {"notes": ["At Sn, a coarser mesh of k-points changes the quadrupole splitting by 0.04 mm/s.", "So its gradient, in 10²¹ V/m², isn't given as a value: Vzz = +1.11 at 88° to its shortest bond (to Ag) and η = 0.49.", "By Löwdin's projections, Sn's valence shell holds 1.62 s and 3.21 p electrons, of which the p orbital along the axis of Vzz holds 1.05 electrons, and the two across it 1.08 each on average. These counts move charge from anions to cations, so they compare only between sites with like neighbours, and to about 0.03 electron. In our tests an imbalance of under 0.2 electron followed the gradient poorly. In a few test crystals an s electron was worth about +3.6 mm/s of shift, and a p electron −0.4."]}, "run_times": {"this_property": ["r²SCAN single point with electric field gradients, 2 runs (11 atoms): 22 s (480 k-points) and 39 s (960 k-points) on 16 vCPUs (AMD EPYC).", "r²SCAN single point (11 atoms, 480 k-points): 34 s on 16 vCPUs (AMD EPYC).", "Together these used 25 vCPU-minutes."]}}